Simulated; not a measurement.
{"formula": "C14H12Cl2CuN4S2", "space_group": "P2_1", "property": "relaxed structure and formation energy", "method": {"name": "r²SCAN+rVV10", "program": "dft", "known_error": "On molecular and organic crystals with hydrogen in our tests, none with a Hubbard U, it put 14 formation energies 0.1 eV per atom below their measured enthalpies, and made volumes 5% too small, on average. Its competing phases and elements may have used any of our builds. Put on one zero, their energies agreed within 0.13 meV per atom in nine of ten, but about one magnetic run in fifty ended in another state."}, "notes": ["The hull is built from a list of measured and predicted phases of these elements, in the same method. Most of those were relaxed by a learned potential and then loosely by DFT, which in a few left the potential's cell as it was.", "In our tests the cohesive energies of 22 transition metals missed by 0.4 eV per atom on average, and a compound carries its elements' errors in proportion.", "The formation energy leaves out zero-point energy, which matters with so much hydrogen, and in our tests those of compounds rich in N–H bonds lay 0.06 to 0.19 eV per atom below their measured enthalpies.", "The cohesive energy is relative to free atoms, and not to free molecules.", "An organic compound can lie far above the hull and still keep, since its bonds change only over high barriers.", "The groups are judged by their atoms' distances, and leave out bonds to metals.", "A label such as C1 counts that element's sites, in the structure's order.", "The formation energy is relative to fcc Cu, graphite, N₂ molecules, H₂ molecules, orthorhombic S₈ and Cl₂ molecules.", "Our list of phases has no other structure of this formula, so none was compared.", "r²SCAN binds monovalent Cu in halides too weakly against divalent Cu and the metal, by 0.3 to 0.5 eV for each Cu atom in our tests against measurement. So it makes the real CuCl, CuBr and CuI unstable, and halides with less Cu too stable.", "Without a U, the gap in r²SCAN+rVV10 of a compound with moments on an open d shell can be several times too narrow.", "r²SCAN+rVV10 can choose the wrong magnetic order, or give one to a crystal that really has none."], "caution": "Some of these results are doubtful; see the notes after them.", "values": {"formation_energy_eV_per_atom": -0.111, "energy_above_hull_meV_per_atom": 211, "cohesive_energy_eV_per_atom": 4.91, "band_gap_eV": 1.13, "gap_is_direct": false, "least_direct_gap_eV": 1.14, "density_g_per_cm3": 1.9, "volume_Å3_per_atom": 10.89, "magnetic_order": "antiferromagnetic", "kind_of_order_is_decided_in_this_method": false, "net_moment_μB_per_formula_unit": 0.0, "covalent_groups_of_non_metals_per_formula_unit": {"C7H6N2S": 2}, "dimensions_of_bonding": 0, "is_polar": true, "nearest_neighbours_Å": {"N–H": 1.01, "C–H": 1.08, "C–N": 1.32, "C–C": 1.39, "C–S": 1.74, "Cu–N": 1.97, "H–Cl": 2.24, "Cu–Cl": 2.3}, "neighbours": {"Cu": "2 N at 1.97 Å (179° apart) and 2 Cl at 2.30 and 2.31 Å [CuN₂Cl₂ square]", "C1, C5, C6, C7, C8, C9, C10 and C13": "1 H at 1.08 Å and 2 C at 1.39 to 1.40 Å (C–C–C 118 to 121°)", "C2 and C14": "2 C at 1.39 to 1.41 Å (122° apart) and 1 S at 1.74 Å", "C3 and C12": "2 N at 1.32 to 1.33 Å (125° apart) and 1 S at 1.75 Å", "C4 and C11": "1 N at 1.39 Å and 2 C at 1.39 to 1.41 Å", "N1 and N4": "2 C at 1.32 to 1.39 Å (112° apart) and 1 Cu at 1.97 Å", "N2 and N3": "2 H at 1.01 to 1.02 Å (118 to 119° apart) and 1 C at 1.33 Å", "H1, H2, H3, H5, H7, H9, H10 and H12": "1 C at 1.08 Å", "H4, H6 and H11": "1 N at 1.01 Å, facing 1 Cl at 2.31 to 2.41 Å (N–H···Cl 132 to 149°)", "H8": "1 N at 1.02 Å, facing 1 Cl at 2.24 Å (N–H···Cl 154°)", "S1 and S2": "2 C at 1.74 to 1.75 Å (89° apart)", "Cl1": "1 Cu at 2.31 Å", "Cl2": "1 H at 2.24 Å (bonded to another atom) and 1 Cu at 2.30 Å"}, "lowest_mixture_of_other_formulas": [{"formula": "C", "share_of_atoms": 0.381}, {"formula": "NH4Cl", "space_group": "P-43m", "share_of_atoms": 0.343, "formation_energy_eV_per_atom": -0.706, "structure_is_from": "the Materials Project"}, {"formula": "C3H6N6", "space_group": "P2_1/c", "share_of_atoms": 0.095, "formation_energy_eV_per_atom": -0.23}, {"formula": "(NH4)2S5", "space_group": "P2_1/c", "share_of_atoms": 0.071, "formation_energy_eV_per_atom": -0.3, "structure_is_from": "the Materials Project"}, {"formula": "CuS", "space_group": "R-3m", "share_of_atoms": 0.057, "formation_energy_eV_per_atom": -0.291, "structure_is_from": "our own calculations"}, {"formula": "(NH4)2S", "space_group": "Fm-3m", "share_of_atoms": 0.052, "formation_energy_eV_per_atom": -0.377, "structure_is_from": "OQMD"}], "energy_above_that_mixture_meV_per_atom": 211}, "structure": {"cell": {"a": 6.278, "b": 12.906, "c": 9.918, "beta": 108.52}, "sites": [["Cu", "2a", 0.2419, 0.0002, 0.1136], ["C", "2a", 0.0014, 0.5988, 0.4246], ["C", "2a", 0.0228, 0.5439, 0.5485], ["C", "2a", 0.0954, 0.4347, 0.7609], ["C", "2a", 0.1378, 0.0508, 0.3804], ["C", "2a", 0.1396, 0.8176, 0.6782], ["C", "2a", 0.1607, 0.8769, 0.7985], ["C", "2a", 0.1861, 0.1615, 0.6293], ["C", "2a", 0.3011, 0.822, 0.6087], ["C", "2a", 0.3245, 0.1146, 0.4352], ["C", "2a", 0.3467, 0.1693, 0.5594], ["C", "2a", 0.3458, 0.9421, 0.8493], ["C", "2a", 0.4271, 0.5643, 0.0186], ["C", "2a", 0.4877, 0.886, 0.6587], ["C", "2a", 0.4929, 0.4458, 0.2217], ["N", "2a", 0.0895, 0.99, 0.259], ["N", "2a", 0.1788, 0.3683, 0.8672], ["N", "2a", 0.3448, 0.6335, 0.9158], ["N", "2a", 0.3899, 0.0081, 0.9655], ["H", "2a", -0.0047, 0.7672, 0.6379], ["H", "2a", 0.0356, 0.8721, 0.8524], ["H", "2a", 0.1265, 0.5924, 0.3707], ["H", "2a", 0.0755, 0.336, 0.9159], ["H", "2a", 0.2079, 0.2037, 0.7271], ["H", "2a", 0.2064, 0.6744, 0.9149], ["H", "2a", 0.2787, 0.7761, 0.5137], ["H", "2a", 0.331, 0.3354, 0.88], ["H", "2a", 0.4478, 0.1223, 0.3803], ["H", "2a", 0.3863, 0.3892, 0.3949], ["H", "2a", 0.4535, 0.666, 0.871], ["H", "2a", 0.4909, 0.219, 0.6044], ["S", "2a", 0.2327, 0.4566, 0.6349], ["S", "2a", 0.288, 0.5374, 0.1421], ["Cl", "2a", 0.1643, 0.1751, 0.0886], ["Cl", "2a", 0.3284, 0.827, 0.1475]], "relaxed_in": "r²SCAN+rVV10", "before_relaxation": {"source": "a measured one from the Crystallography Open Database", "space_group": "P2_1", "cell": {"a": 6.443, "b": 13.032, "c": 9.987, "beta": 106.85}, "sites": [["Cu", "2a", 0.2378, 0, 0.1133], ["C", "2a", 0.002, 0.5985, 0.4232], ["C", "2a", 0.0263, 0.5455, 0.5471], ["C", "2a", 0.0955, 0.4385, 0.7585], ["C", "2a", 0.1304, 0.0531, 0.38], ["C", "2a", 0.1463, 0.818, 0.6839], ["C", "2a", 0.1662, 0.8762, 0.8036], ["C", "2a", 0.1807, 0.1601, 0.6272], ["C", "2a", 0.3005, 0.8242, 0.6127], ["C", "2a", 0.3065, 0.1152, 0.4305], ["C", "2a", 0.334, 0.1679, 0.5554], ["C", "2a", 0.345, 0.9409, 0.8498], ["C", "2a", 0.4374, 0.5635, 0.0232], ["C", "2a", 0.4807, 0.8863, 0.6589], ["C", "2a", 0.4982, 0.4451, 0.2229], ["N", "2a", 0.0828, 0.9927, 0.2584], ["N", "2a", 0.1739, 0.3716, 0.8611], ["N", "2a", 0.3597, 0.6336, 0.9259], ["N", "2a", 0.3864, 0.0081, 0.9648], ["H", "2a", 0.0277, 0.7746, 0.6512], ["H", "2a", 0.0638, 0.8713, 0.8525], ["H", "2a", 0.1062, 0.5929, 0.3758], ["H", "2a", 0.1067, 0.3602, 0.9225], ["H", "2a", 0.1992, 0.1965, 0.71], ["H", "2a", 0.2438, 0.6669, 0.9244], ["H", "2a", 0.2821, 0.7855, 0.5318], ["H", "2a", 0.2924, 0.3395, 0.8657], ["H", "2a", 0.4084, 0.122, 0.3815], ["H", "2a", 0.4158, 0.3886, 0.3895], ["H", "2a", 0.4253, 0.6457, 0.8639], ["H", "2a", 0.4563, 0.2085, 0.5908], ["S", "2a", 0.2285, 0.459, 0.6308], ["S", "2a", 0.3027, 0.536, 0.1483], ["Cl", "2a", 0.1521, 0.171, 0.0804], ["Cl", "2a", 0.3332, 0.8324, 0.1546]]}}, "measured": ["Measured at 293 K: a = 6.443 Å, b = 13.032 Å, c = 9.987 Å and β = 106.85° (Maniukiewicz, Acta Crystallographica E, 2004; COD 2203301). The relaxed volume is 5.1% smaller. In the measured cell, the relaxed fractional coordinates put every atom but H within 0.12 Å of its measured place, and every H within 0.37 Å. A measured place of H is often rough, above all where it was found with X-rays, which hardly see H and put it too near the atom that it is bonded to."], "notes_on_the_results": {"notes": ["DFT reaches this structure both by itself and after a learned potential has taken the relaxation's first steps. No distortion of lower symmetry was looked for, except any that an order of spins or orbitals brings, so the crystal may be unstable against one.", "The lowest orders that were compared lie within 1 meV per magnetic atom of each other, so in this method the crystal would order only below about 10 K, if at all, unless other pairs of spins couple more strongly.", "Its volume ends 5% smaller than in the measured structure from which it began. The calculation leaves out thermal and zero-point expansion.", "The strongest bonds, judged by their lengths, form separate CuC₁₄N₄H₁₂S₂Cl₂ groups, and the shortest contact between those is H–Cl at 2.24 Å. Between atoms other than H it is C–N at 3.10 Å.", "The CuS in the mixture lies 8 meV per atom below a measured form, which is in space group P6_3/mmc (COD 9009723).", "The magnetic order is undecided, since the lowest states are too close to rank with confidence.", "The band gap is indirect, from Γ to the zone-boundary point k = (0.5, 0, 0). The least direct gap lies at a point near k = (0.38, 0, −0.15). Here k is in the reciprocal axes of the conventional cell."]}, "run_times": {"relaxation_and_ground_state": ["The learned potential PET-MAD, first guess at the structure, which DFT may not use (70 atoms): 49 s on 4 vCPUs (AMD EPYC).", "r²SCAN+rVV10 single point, 17 runs: from 17 s (70 atoms, 12 k-points, light settings) to 48 s (70 atoms, 12 k-points, spin-polarised) on 16 vCPUs, summing to 9.2 min.", "r²SCAN+rVV10 relaxation, 4 runs (70 atoms, spin-polarised): from 68 s (12 k-points, 9 steps) to 6.1 min (36 k-points, 11 steps) on 16 vCPUs (Intel Xeon), summing to 12 min.", "r²SCAN+rVV10 single point with band energies, 3 runs (70 atoms, 48 k-points, spin-polarised): from 2.8 min (bands at 17 k-points) to 7.1 min (bands at 100 k-points) on 16 vCPUs (Intel Xeon), summing to 16 min.", "Together these used 10 vCPU-hours."]}}